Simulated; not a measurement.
{"formula": "KIn2AlCl6", "space_group": "P-3m1", "property": "electric field gradients and quadrupole couplings", "method": {"name": "r²SCAN+rVV10", "program": "dft", "known_error": "In our tests on 74 crystals, 83 quadrupole couplings of various elements lay typically 10% from the measured ones, and within 25% four times in five, though small ones can be far off."}, "notes": ["The gradients are for atoms at rest. Vzz is the tensor's principal value of largest size. A coupling is the size of eQVzz/h, for the isotope's tabulated quadrupole moment Q (Stone, IAEA, INDC(NDS)-0833, 2021).", "Spin–orbit coupling is left out, which can move the gradients at and beside In. In our tests it moved some heavy elements' by next to nothing, and Bi's in Bi₂Se₃ by over half.", "The remaining notes are on the crystal's structure and ground state.", "The gap of a halide in r²SCAN+rVV10 is typically 25 to 35% too narrow, by our tests."], "values": {"sites": {"K": {"Vzz_1e21_V_per_m2": -2.37, "asymmetry": 0.0, "isotope": "39K", "quadrupole_coupling_size_MHz": 3.46, "highest_NQR_line_MHz": 1.73}, "In": {"Vzz_1e21_V_per_m2": -3.11, "asymmetry": 0.0, "isotope": "115In", "quadrupole_coupling_size_MHz": 58.1, "highest_NQR_line_MHz": 9.68}, "Al": {"Vzz_1e21_V_per_m2": 0.023, "asymmetry": 0.0, "isotope": "27Al", "quadrupole_coupling_size_MHz": 0.083, "highest_NQR_line_MHz": 0.025}, "Cl": {"Vzz_1e21_V_per_m2": 7.84, "asymmetry": 0.46, "Vzz_axis": "towards a neighbouring Al", "isotope": "35Cl", "quadrupole_coupling_size_MHz": 15.5, "highest_NQR_line_MHz": 8.01}}}, "structure": {"cell": {"a": 6.919, "c": 7.556}, "sites": [["K", "1a", 0, 0, 0], ["In", "2d", "1/3", "2/3", 0.3858], ["Al", "1b", 0, 0, 0.5], ["Cl", "6i", 0.1596, 0.8404, 0.6774]], "relaxed_in": "r²SCAN+rVV10", "starting_structure": "a calculated one from the Alexandria database"}, "ground_state": {"method": "r²SCAN+rVV10", "program": "dft", "energy_above_hull_meV_per_atom": 66, "magnetic_order": "none"}, "notes_on_the_results": {"notes": ["By Löwdin's projections, Cl's p orbital along the axis of Vzz holds 1.73 electrons, and the two across it 1.88 each on average. These counts move charge from anions to cations, so they compare only between sites with like neighbours, and to about 0.03 electron. In our tests an imbalance of under 0.2 electron followed the gradient poorly."]}, "run_times": {"this_property": ["r²SCAN+rVV10 single point with electric field gradients (10 atoms, 144 k-points): 21 s on 4 vCPUs (Intel Xeon).", "r²SCAN+rVV10 single point (10 atoms, 144 k-points): 17 s on 4 vCPUs (Intel Xeon).", "Together these used 2.5 vCPU-minutes."]}}